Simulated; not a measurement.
{"formula": "RbLiVCl6", "space_group": "P312", "property": "magnetic ground state among collinear orders", "method": {"name": "r²SCAN+U+rVV10 (U = 1 eV on V)", "program": "dft", "known_error": "On oxides and halides with a U in our tests, it told rightly whether a magnet has a net moment or is an antiferromagnet in 158 of 184, missed measured ordered moments by 0.3 μB on average, and gave an order to 10 of 11 that really have none. Its competing phases and elements may have used any of our builds. Put on one zero, their energies agreed within 0.13 meV per atom in nine of ten, but about one magnetic run in fifty ended in another state."}, "notes": ["The moments are spins alone, and a site's is that within a sphere whose radius is about 0.4 of its atom's shortest bond.", "In our tests on five chlorides and bromides, the gap in r²SCAN with a U was up to 1.5 eV too narrow.", "A U can give moments to a compound with one d electron that really has none, as it does the metal SrVO₃, and VO₂, whose ions really pair."], "caution": "Some of these results are doubtful; see the notes after them.", "structure": {"cell": {"a": 6.311, "c": 7.151}, "sites": [["Rb", "1a", 0, 0, 0], ["Li", "1d", "1/3", "2/3", 0.5], ["V", "1f", "2/3", "1/3", 0.5], ["Cl", "6l", 0.3809, 0.0218, 0.6878]], "relaxed_in": "r²SCAN+U+rVV10 (U = 1 eV on V)", "starting_structure": "a calculated one from the Alexandria database"}, "values": {"magnetic_order": "ferromagnetic", "kind_of_order_is_decided_in_this_method": false, "net_moment_μB_per_formula_unit": 1.0, "magnetisation_T": 0.047, "site_moments_μB": {"V": 1.0}, "list_of_orders": [{"order": "spins opposed in none of the V–V pairs at 6.31 Å and all at 7.15 Å", "energy_meV_per_magnetic_atom": -0.1}, {"order": "parallel spins", "energy_meV_per_magnetic_atom": 0}, {"order": "spins opposed in 2/3 of the V–V pairs at 6.31 Å and all at 7.15 Å", "energy_meV_per_magnetic_atom": 0.7}, {"order": "spins opposed in 2/3 of the V–V pairs at 6.31 Å and none at 7.15 Å", "energy_meV_per_magnetic_atom": 0.8}]}, "ground_state": {"method": "r²SCAN+U+rVV10", "program": "dft", "energy_above_hull_meV_per_atom": 54}, "notes_on_the_results": {"notes": ["By their coarse meshes of k-points, the list's energies can be several meV off.", "The lowest orders that were compared lie within 1 meV per magnetic atom of each other, so in this method the crystal would order only below about 10 K, if at all, unless other pairs of spins couple more strongly.", "The magnetic order is undecided, since the lowest states are too close to rank with confidence. One of them has opposed spins and no net moment, and the values are for another.", "No state is clearly lower than this one, of those found from five collinear starts. The list's distances and energies, per V, are from rougher runs with fewer k-points, on the structure relaxed from parallel spins. With the full k-points, and relaxed only where that promised a gain, the best other state lies 0.1 meV per V lower. That is so slight that parallel spins are shown by convention. The gap depends on the order: in r²SCAN+U+rVV10 and on the same k-points, another state, with opposed spins and no net moment, has a gap that is 0.06 eV wider. The list leaves out the state without moments, which lies at +843.", "The electrons with a U may settle in several states, and this is the lowest that a search found in this cell."]}}